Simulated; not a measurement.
{"formula": "Ag2CuTe2S6", "space_group": "C2/m", "property": "band gap", "method": {"name": "HSE06, without phonons or spin–orbit coupling", "program": "dft", "known_error": "In our tests HSE06 left no gap in two magnets that are measured to have one of about 1 eV or more."}, "notes": ["The calculation keeps the crystal's symmetry, so it could miss a gap that needs orbitals or charges to order, or atoms to pair."], "caution": "The crystal's structure or ground state is in some doubt; see the notes after the results.", "values": {"band_gap_eV": 0.0, "sizes_of_the_largest_moments_within_atomic_spheres_μB": {"Cu": 0.47}}, "structure": {"cell": {"a": 6.538, "b": 11.428, "c": 6.791, "beta": 111.29}, "sites": [["Ag", "4g", 0, 0.1672, 0], ["Cu", "2c", 0, 0, 0.5], ["Te", "4h", 0, 0.3308, 0.5], ["S", "4i", 0.1966, 0, 0.2786], ["S", "8j", 0.2475, 0.3281, 0.2605]], "relaxed_in": "r²SCAN", "starting_structure": "a calculated one from the Alexandria database"}, "ground_state": {"method": "r²SCAN", "program": "dft", "energy_above_hull_meV_per_atom": 104, "band_gap_eV": 0.0, "band_gap_with_spin_orbit_eV": 0.0, "magnetic_order": "antiferromagnetic"}, "notes_on_the_results": {"notes": ["The bands touch, cross or nearly do, so any gap is under 0.05 eV.", "The band edges aren't followed once the gap has closed, so how far the bands overlap or have crossed is unknown.", "The remaining notes are on the crystal's structure and ground state.", "Only some starts reach its moments, and DFT often gives such a metal moments that the real one lacks, so this one's may not be real.", "The ground state's Fermi level lies about 0.5 eV below a gap of about 0.3 eV, with 2 holes between them for every 22 atoms."]}, "run_times": {"this_property": ["HSE06 single point with band energies, 2 runs (22 atoms, 32 k-points, spin-polarised): 74 s (bands at 10 k-points) and 88 s (bands at 16 k-points) on 32 vCPUs (AMD EPYC).", "PBEsol+U single point (22 atoms, 9 k-points, spin-polarised): 18 s on 4 vCPUs (Intel Xeon).", "HSE06 single point (22 atoms, 32 k-points, spin-polarised): 70 s on 32 vCPUs (AMD EPYC).", "Together these used 2.1 vCPU-hours."]}}